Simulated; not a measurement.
{"formula": "K6Co2O5", "space_group": "P4_2/mnm", "property": "dielectric response", "method": {"name": "r²SCAN+U (U = 2.3 eV on Co) finite displacements for the vibrations and the Born charges, by forces and Berry phases, and HSE06 perturbation theory for the electronic permittivity, at 0 K, in its magnetic order and averaged over that order's domains", "program": "dft", "known_error": "In our tests of this method on magnetic insulators in which HSE06 gave a value, most of them with a U, the electronic permittivity was typically 5% from the measured one (12 crystals, whose mean errors reached 10%), and the static one typically 7% (15, many measured at room temperature, whose mean errors reached 21%)."}, "notes": ["Perturbation theory here doesn't take r²SCAN with spin, so the electronic permittivity is HSE06's, on the same structure.", "The indices and the reflectance, at normal incidence, hold well below the gap and above the vibrations, and the polarisability is by Clausius and Mossotti's relation. A single permittivity is a mean over directions, and the single index and the reflectance follow from the mean electronic permittivity. The principal indices are listed lowest first, and the birefringence is their spread.", "Tensors have x along a and y in the plane of a and b, and a Born tensor is that of the atom at its site's listed position, with a row for each direction of the field. An element's sites are numbered in the structure's order.", "The listed frequencies are harmonic, at Γ and transverse, with each degenerate set given once. Stability away from Γ wasn't calculated.", "The remaining notes are on the crystal's structure and ground state.", "In our tests on oxides, the gap in r²SCAN with a U missed measured ones by 0.5 eV on average, and was about as often too wide as too narrow.", "r²SCAN+U can choose the wrong magnetic order, or give one to a crystal that really has none."], "caution": "Some of these results are doubtful; see the notes after them.", "structure": {"cell": {"a": 6.545, "c": 11.919}, "sites": [["K", "4d", 0, 0.5, 0.25], ["K", "4e", 0, 0, 0.2182], ["K", "4f", 0.3204, 0.3204, 0], ["Co", "4g", 0.2076, 0.7924, 0], ["O", "2a", 0, 0, 0], ["O", "8j", 0.2094, 0.2094, 0.3617]], "relaxed_in": "r²SCAN+U (U = 2.3 eV on Co)", "starting_structure": "a measured one from the Crystallography Open Database"}, "values": {"static_permittivity": null, "electronic_permittivity": 2.91, "ionic_permittivity": null, "refractive_index": 1.71, "principal_refractive_indices": [1.696, 1.696, 1.729], "birefringence": 0.033, "reflectance_below_the_gap": 0.068, "electronic_polarisability_Å3_per_formula_unit": 23.7, "static_permittivity_tensor": null, "electronic_permittivity_tensor": [[2.88, 0, 0], [0, 2.88, 0], [0, 0, 2.99]], "born_charges_e": [{"site": "K1", "mean": 1.09, "tensor": [[1.1, -0.08, 0], [0.08, 1.1, 0], [0, 0, 1.08]]}, {"site": "K2", "mean": 1.1, "tensor": [[0.98, 0.02, 0], [0.02, 0.98, 0], [0, 0, 1.34]]}, {"site": "K3", "mean": 1.16, "tensor": [[1.27, -0.01, 0], [-0.01, 1.27, 0], [0, 0, 0.93]]}, {"site": "Co", "mean": 1.47, "tensor": [[0.64, -1.29, 0], [-1.29, 0.64, 0], [0, 0, 3.13]]}, {"site": "O1", "mean": -1.99, "tensor": [[-1.92, 1.2, 0], [1.2, -1.92, 0], [0, 0, -2.11]]}, {"site": "O2", "mean": -1.91, "tensor": [[-1.51, -0.34, -0.55], [-0.34, -1.51, -0.55], [-0.29, -0.29, -2.72]]}], "infrared_active_frequencies_cm-1": [29, 63, 66, 89, 95, 101, 115, 153, 176, 179, 189, 197, 214, 237, 256, 553, 590, 650], "permittivity_that_each_adds": null, "other_optical_frequencies_cm-1": [34, 53, 61, 64, 69, 85, 88, 92, 102, 102, 105, 114, 130, 132, 143, 152, 153, 164, 173, 176, 180, 197, 198, 207, 221, 224, 226, 233, 261, 275, 286, 301, 573, 624, 645, 657], "highest_polar_longitudinal_frequency_cm-1": 684}, "ground_state": {"method": "r²SCAN+U", "program": "dft", "energy_above_hull_meV_per_atom": 0, "magnetic_order": "antiferromagnetic"}, "notes_on_the_results": {"notes": ["The static permittivity is too unsure to count as a result. A polar vibration, at 29 cm⁻¹, is too near zero to tell whether the crystal would distort, since for such a vibration a real frequency under 30 cm⁻¹ can't be told from an imaginary one. As calculated, the static permittivity would be 12.1 in the plane of a and b and 10.8 along c, with a mean of 11.7. The polar vibrations' mean frequency, weighted by what each adds and taken over inverse squares, is only roughly 52 cm⁻¹.", "The lowest optical vibration's kinetic energy is 79% O and 15% Co, and the highest one's 80% O and 20% Co.", "The structure's symmetry forbids piezoelectricity.", "For comparison, the crystal was relaxed again and calculated wholly in PBEsol, with a U of 3.32 eV on Co. Its volume there is 1.9% smaller. Its gap on the k-mesh is then 1.71 eV. That gives a mean electronic permittivity of 3.39 and a static one of 12.1, with the lowest vibration at 33 cm⁻¹. That relaxation, and any run in PBEsol with phonons or Berry phases, count in this record's times, but not in its values."]}, "run_times": {"this_property": ["r²SCAN+U finite-difference Γ-point phonons with their ground state (26 atoms, 36 k-points, spin-polarised): 22 min on 16 vCPUs (AMD EPYC).", "r²SCAN+U single point with Berry-phase polarisation, 23 runs (26 atoms, 75 k-points, spin-polarised): 43 s to 1.8 min each on 16 vCPUs (AMD EPYC), summing to 28 min.", "HSE06 single point (26 atoms, 8 k-points, spin-polarised): 4.3 min on 16 vCPUs (AMD EPYC).", "HSE06 DFPT permittivity and Born charges with their ground state (26 atoms, 8 k-points, further k-points of its own for the field's response, spin-polarised): 7.7 min on 32 vCPUs (AMD EPYC).", "PBEsol+U single point, 2 runs (26 atoms, 16 k-points, spin-polarised): 32 to 38 s each on 4 vCPUs (AMD EPYC).", "PBEsol+U single point (26 atoms, 72 k-points, spin-polarised): 33 s on 16 vCPUs (AMD EPYC).", "PBEsol+U search for the lowest filling of the orbitals (26 atoms, 8 k-points, spin-polarised, light settings): 1.7 min on 4 vCPUs (AMD EPYC).", "PBEsol+U relaxation (26 atoms, 16 k-points, spin-polarised, 5 steps): 24 s on 16 vCPUs (AMD EPYC).", "PBEsol+U single point with band energies, 2 runs (26 atoms, 72 k-points, spin-polarised): 38 s (bands at 15 k-points) and 46 s (bands at 49 k-points) on 16 vCPUs (AMD EPYC).", "PBEsol+U DFPT Γ-point phonons, permittivity and Born charges with their ground state (26 atoms, 36 k-points, further k-points of its own for the field's response, spin-polarised): 6.5 min on 16 vCPUs (AMD EPYC).", "Together these used 21 vCPU-hours."]}}